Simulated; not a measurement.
{"material": "amorphous SiO₂/largely crystalline HfO₂ with an oxide layer of 50% Be and 50% C, at 3.6×10¹⁴ cations/cm²", "family": "thinner and thicker dipole layers between amorphous silica and largely crystalline hafnia", "design": {"dopant": "Be", "codopant": "C", "share": 50, "cations": 4}, "added_cations_1e14_per_cm2": {"Be": 1.81, "C": 1.81}, "method": "Learned potentials made this structure. NEP89 quenched the two films, and PET-MAD relaxed them, and then, with every mass set to 25 u, melted the middle of the stack at 5000 K, held it at 3200 K for 4.5 ps, cooled it to 1400 K in 9 ps and then to 100 K, and relaxed it. r²SCAN at 500 eV (PAW, Γ point, dipole correction) then relaxed it for up to 12 steps, towards 0.12 eV/Å. Atoms tagged 0 stayed where the potentials put them, and those tagged 2 moved as one body. The undoped stacks' and crystalline oxides' values were calculated beforehand in the DFT code, with the same PAW files. A threshold shift is the vacuum step of a blank, which is the same stack with a layer of HfO₂, less this stack's. In trials with C alone, at eight cations a cell, no chain of bonds joined the silica to the hafnia in 12 of 16 cells. The shift of such a cell is that of two separate faces with the oxide between them, and not of a bonded gate stack. About half of the carbon was free CO₂. The blank's layer has as many cations as this one. What HSE06 adds to the blank is taken from a blank with eight. No cell was tested for whether bonds still join the silica to the hafnia.", "check_against_measurements": "At this dose the method failed its check. With La, Al and Y, mean shifts from the blank were 0.165 V off, where predicting no shift gives 0.166, though the three came out in the measured order. From the stack with no layer, which wasn't the check's zero, they were 0.05 V off. The measured values were interpolated or scaled from other doses, and the other elements and quantities are unchecked at this one. No measured shift was compared for Be. No measured shift was compared for C.", "limits": "There is no silicon channel, gate metal or fixed charge, and the layer was put at the interface by hand. The potentials have no explicit long-range electrostatics. PET-MAD's energies favour large dipoles more than r²SCAN's do, so it probably exaggerates differences between layers. The slab's free faces can set its gap. The melt's height is fixed by an assumed volume for each oxide, which the added thickness mostly repeats.", "note": "This is one small glass. Its step scatters from glass to glass by 0.6 to 1.2 V, depending on the layer, so only the mean of many is a prediction. A state's shares are as the DFT code divides it among the atoms, and another division would give other shares.", "zero_of_the_shifts": "The blank only adds HfO₂ to HfO₂, which should shift nothing, yet its vacuum step lies 0.21 ± 0.05 V from that of the stack with no layer, for an unknown cause. So the zero of these shifts is unsure by about that much, and those from the blank were mostly more negative than the measured ones. This layer's mean shift is negative from the blank and positive from the stack with no layer, so the calculation doesn't show which way it moves a threshold.", "threshold_shift_of_all_cells_V": {"mean": -0.078, "standard_error": 0.097, "cells": 120, "mean_from_the_stack_with_no_layer": 0.145}, "r2SCAN": {"vacuum_step_hafnia_less_silica_eV": -1.757, "slab_gap_eV": 4.213, "highest_filled_state_shares": {"O": 0.93, "Si": 0.0, "Hf": 0.04, "C": 0.0, "Be": 0.03}, "lowest_empty_state_shares": {"O": 0.4, "Si": 0.0, "Hf": 0.6, "C": 0.0, "Be": 0.0}, "threshold_shift_V": 0.328, "largest_force_left_eV_per_angstrom": 0.073, "dopants": {"Be": {"effective_coordination_number": 2.86, "oxygen_bond_angstrom": 1.538, "share_of_its_oxygens_on_Si": 0.33, "share_of_its_oxygens_on_Hf": 0.5}, "C": {"effective_coordination_number": 2.96, "oxygen_bond_angstrom": 1.284, "share_of_its_oxygens_on_Si": 0.0, "share_of_its_oxygens_on_Hf": 0.67}}, "Si_O_Si_bridges": 45, "oxygens_on_one_Si": 6, "O_O_bonds": 0}, "structure_from_the_learned_potentials": {"cell_angstrom": [10.5, 10.5, 28.0], "elements": "O O O O O Si Si O O O O O O O Si O O Si O O O Si Si Si Si O O Si O O O Si O Si O O O O O O O Si O O O Si O Si O O Si Si O O Si O Si O O Si Si O O O Si O Si O O Si O Si O O O O Hf Hf O Hf Hf O O O O O O O O Hf O O Hf Hf O Hf O Hf Hf O O O Hf O Hf Hf O Hf O Hf O O O O Hf O Hf Hf O Hf O Hf O Hf O O O O O O O O O O O O O O O Hf Hf Hf O O O C O Be C O O Be O O", "tags": "0001000011000001111000010111010011111001001001101011111011010011100111102112122122111112222121222111112112221121221212221112111222121122212121121111111111", "positions_angstrom": [[8.595, 2.858, 5.322], [7.49, 2.323, 7.632], [4.572, 2.184, 7.917], [4.593, 6.37, 12.121], [8.938, 7.068, 8.574], [7.246, 3.088, 6.223], [4.482, 1.883, 6.328], [7.182, 4.684, 6.506], [7.911, 3.032, 11.764], [4.541, 0.108, 9.669], [0.291, 10.341, 7.987], [3.583, 8.041, 5.87], [9.866, 8.601, 6.281], [5.073, 6.066, 6.434], [10.054, 2.414, 5.924], [10.009, 4.866, 11.688], [2.03, 5.489, 12.151], [4.79, 1.689, 9.438], [3.757, 2.34, 10.499], [5.875, 2.416, 5.644], [7.478, 7.368, 6.472], [3.532, 6.531, 6.474], [8.811, 2.454, 8.554], [4.555, 7.988, 12.109], [6.568, 6.095, 7.009], [8.9, 3.753, 9.488], [1.99, 9.672, 10.423], [4.062, 2.369, 12.106], [2.935, 6.519, 7.995], [3.473, 5.024, 10.048], [10.207, 0.818, 5.586], [3.209, 9.513, 6.458], [4.049, 3.928, 12.495], [0.712, 9.065, 11.215], [3.234, 7.657, 15.896], [2.934, 1.515, 12.862], [9.02, 1.152, 9.471], [2.65, 5.409, 5.661], [6.499, 6.269, 8.63], [6.291, 2.046, 9.947], [4.184, 0.282, 6.082], [2.167, 3.931, 6.202], [0.989, 5.697, 9.696], [8.343, 9.506, 8.099], [10.048, 2.59, 7.534], [7.673, 6.816, 9.641], [5.567, 1.834, 12.433], [9.527, 10.202, 8.996], [7.791, 5.665, 10.777], [0.786, 3.398, 5.498], [3.554, 5.216, 11.673], [3.758, 8.893, 14.934], [9.926, 9.4, 10.307], [4.043, 8.276, 10.577], [0.722, 5.887, 11.299], [2.064, 4.099, 7.836], [3.415, 9.451, 9.655], [3.604, 8.48, 13.339], [1.741, 9.798, 5.862], [8.64, 4.295, 10.988], [8.673, 8.107, 7.305], [3.147, 9.31, 8.06], [0.578, 7.491, 11.536], [5.943, 8.729, 12.414], [7.375, 9.133, 11.786], [3.262, 2.797, 5.797], [2.335, 5.307, 8.907], [7.406, 8.214, 10.418], [7.441, 0.267, 11.541], [6.868, 1.78, 11.453], [8.563, 8.847, 12.808], [0.245, 10.005, 6.397], [3.94, 2.723, 22.611], [4.916, 2.77, 19.013], [4.796, 4.504, 17.0], [1.498, 2.722, 22.672], [8.988, 0.722, 18.582], [2.648, 4.472, 22.246], [9.148, 7.971, 20.657], [1.604, 0.726, 14.038], [0.059, 6.221, 21.147], [9.189, 9.727, 22.607], [5.067, 6.085, 19.057], [2.68, 6.494, 18.346], [9.695, 0.957, 16.611], [5.23, 9.864, 18.973], [9.852, 4.256, 16.71], [9.188, 2.726, 22.61], [6.747, 2.724, 22.664], [2.647, 0.971, 22.245], [6.428, 0.974, 20.846], [7.22, 1.31, 17.892], [7.894, 4.473, 22.238], [3.49, 4.537, 18.503], [1.498, 9.72, 22.67], [0.061, 2.723, 21.141], [9.15, 0.98, 20.654], [0.891, 2.91, 17.031], [3.67, 0.871, 18.565], [5.645, 7.935, 17.366], [1.275, 2.192, 15.271], [8.118, 6.515, 18.014], [2.647, 7.97, 22.247], [0.57, 5.804, 14.978], [1.6, 6.575, 16.418], [5.309, 6.224, 21.137], [6.423, 4.474, 20.848], [7.894, 7.973, 22.239], [7.207, 4.178, 18.101], [5.998, 2.778, 17.235], [3.9, 0.974, 20.66], [10.354, 9.792, 19.075], [6.747, 6.224, 22.663], [3.94, 9.726, 22.617], [9.52, 7.991, 18.44], [3.899, 7.978, 20.66], [3.914, 8.059, 18.51], [7.897, 0.974, 22.237], [1.176, 0.973, 20.856], [0.063, 9.721, 21.14], [10.375, 6.157, 19.079], [9.086, 4.676, 18.519], [2.402, 2.457, 18.336], [5.31, 2.723, 21.138], [6.942, 5.533, 15.495], [7.928, 10.485, 15.576], [10.051, 2.663, 18.798], [1.174, 4.474, 20.86], [1.5, 6.221, 22.678], [3.943, 6.224, 22.614], [9.89, 0.154, 14.564], [6.748, 9.724, 22.665], [5.207, 9.431, 15.371], [2.761, 9.65, 18.264], [9.145, 4.479, 20.655], [3.896, 4.478, 20.657], [9.189, 6.223, 22.619], [8.062, 9.404, 18.009], [1.176, 7.968, 20.858], [6.265, 9.941, 17.037], [5.309, 9.724, 21.142], [6.283, 6.02, 17.394], [4.851, 1.079, 16.929], [6.425, 7.975, 20.848], [0.567, 9.894, 12.633], [9.115, 0.362, 15.603], [0.219, 7.862, 16.934], [9.647, 9.682, 13.32], [7.495, 4.427, 15.114], [2.618, 10.052, 15.124], [6.95, 3.301, 15.418], [9.888, 4.947, 15.236], [8.592, 4.474, 14.471], [1.972, 4.572, 17.062]]}, "structure_after_r2SCAN": {"cell_angstrom": [10.5, 10.5, 28.0], "elements": "O O O O O Si Si O O O O O O O Si O O Si O O O Si Si Si Si O O Si O O O Si O Si O O O O O O O Si O O O Si O Si O O Si Si O O Si O Si O O Si Si O O O Si O Si O O Si O Si O O O O Hf Hf O Hf Hf O O O O O O O O Hf O O Hf Hf O Hf O Hf Hf O O O Hf O Hf Hf O Hf O Hf O O O O Hf O Hf Hf O Hf O Hf O Hf O O O O O O O O O O O O O O O Hf Hf Hf O O O C O Be C O O Be O O", "tags": "0001000011000001111000010111010011111001001001101011111011010011100111102112122122111112222121222111112112221121221212221112111222121122212121121111111111", "positions_angstrom": [[8.595, 2.858, 5.322], [7.49, 2.323, 7.632], [4.572, 2.184, 7.917], [4.573, 6.338, 12.12], [8.938, 7.068, 8.574], [7.246, 3.088, 6.223], [4.482, 1.883, 6.328], [7.182, 4.684, 6.506], [7.882, 3.0, 11.741], [4.514, 0.092, 9.697], [0.291, 10.341, 7.987], [3.583, 8.041, 5.87], [9.866, 8.601, 6.281], [5.073, 6.066, 6.434], [10.054, 2.414, 5.924], [10.004, 4.798, 11.679], [2.012, 5.458, 12.151], [4.774, 1.668, 9.43], [3.736, 2.336, 10.474], [5.875, 2.416, 5.644], [7.478, 7.368, 6.472], [3.532, 6.531, 6.474], [8.811, 2.454, 8.554], [4.492, 7.95, 12.042], [6.568, 6.095, 7.009], [8.874, 3.756, 9.48], [1.979, 9.608, 10.426], [4.027, 2.341, 12.081], [2.935, 6.519, 7.995], [3.464, 5.005, 10.049], [10.207, 0.818, 5.586], [3.209, 9.513, 6.458], [4.018, 3.893, 12.497], [0.683, 9.005, 11.182], [2.968, 7.627, 15.725], [2.873, 1.492, 12.807], [9.031, 1.154, 9.48], [2.65, 5.409, 5.661], [6.499, 6.269, 8.63], [6.275, 2.01, 9.941], [4.184, 0.282, 6.082], [2.167, 3.931, 6.202], [0.984, 5.676, 9.7], [8.343, 9.506, 8.099], [10.048, 2.59, 7.534], [7.67, 6.812, 9.635], [5.527, 1.798, 12.416], [9.527, 10.202, 8.996], [7.805, 5.668, 10.78], [0.786, 3.398, 5.498], [3.535, 5.184, 11.672], [3.512, 8.858, 14.769], [9.905, 9.344, 10.273], [4.039, 8.204, 10.494], [0.7, 5.843, 11.302], [2.064, 4.099, 7.836], [3.404, 9.423, 9.644], [3.431, 8.452, 13.176], [1.741, 9.798, 5.862], [8.614, 4.275, 10.985], [8.673, 8.107, 7.305], [3.147, 9.31, 8.06], [0.535, 7.444, 11.539], [5.854, 8.716, 12.388], [7.302, 9.094, 11.775], [3.262, 2.797, 5.797], [2.335, 5.307, 8.907], [7.344, 8.204, 10.394], [7.413, 0.231, 11.548], [6.839, 1.745, 11.448], [8.484, 8.753, 12.784], [0.245, 10.005, 6.397], [3.613, 2.693, 22.396], [4.62, 2.742, 18.794], [4.492, 4.471, 16.783], [1.172, 2.693, 22.456], [8.69, 0.71, 18.371], [2.321, 4.442, 22.03], [8.821, 7.942, 20.442], [1.448, 0.747, 13.89], [-0.268, 6.191, 20.932], [8.862, 9.697, 22.392], [4.763, 6.051, 18.84], [2.381, 6.468, 18.144], [9.427, 1.03, 16.434], [4.93, 9.843, 18.759], [9.558, 4.245, 16.5], [8.861, 2.696, 22.394], [6.42, 2.694, 22.449], [2.32, 0.942, 22.03], [6.101, 0.944, 20.631], [6.915, 1.289, 17.711], [7.567, 4.444, 22.023], [3.192, 4.504, 18.288], [1.171, 9.69, 22.455], [-0.266, 2.694, 20.926], [8.824, 0.95, 20.438], [0.588, 2.889, 16.844], [3.376, 0.855, 18.345], [5.366, 7.91, 17.178], [1.075, 2.2, 15.108], [7.818, 6.488, 17.806], [2.32, 7.941, 22.032], [0.292, 5.776, 14.76], [1.311, 6.534, 16.208], [4.982, 6.194, 20.922], [6.097, 4.444, 20.632], [7.568, 7.943, 22.024], [6.897, 4.155, 17.889], [5.699, 2.757, 17.007], [3.573, 0.944, 20.444], [10.042, 9.762, 18.863], [6.421, 6.195, 22.447], [3.614, 9.696, 22.401], [9.23, 7.963, 18.214], [3.572, 7.948, 20.445], [3.606, 8.032, 18.279], [7.57, 0.944, 22.021], [0.849, 0.943, 20.64], [-0.264, 9.692, 20.925], [10.073, 6.129, 18.863], [8.774, 4.656, 18.309], [2.098, 2.43, 18.142], [4.983, 2.694, 20.923], [6.648, 5.511, 15.283], [7.696, 10.547, 15.36], [9.749, 2.651, 18.618], [0.847, 4.445, 20.644], [1.173, 6.192, 22.462], [3.616, 6.194, 22.398], [9.699, 0.204, 14.409], [6.421, 9.695, 22.45], [4.958, 9.404, 15.193], [2.468, 9.632, 18.068], [8.818, 4.45, 20.439], [3.569, 4.448, 20.442], [8.862, 6.193, 22.403], [7.787, 9.387, 17.765], [0.849, 7.938, 20.643], [5.988, 9.922, 16.852], [4.982, 9.695, 20.926], [5.985, 5.998, 17.182], [4.56, 1.06, 16.714], [6.098, 7.945, 20.633], [0.467, 9.867, 12.568], [8.877, 0.419, 15.408], [-0.068, 7.826, 16.712], [9.547, 9.641, 13.244], [7.209, 4.413, 14.898], [2.381, 10.02, 14.98], [6.675, 3.283, 15.2], [9.605, 4.922, 15.028], [8.312, 4.478, 14.259], [1.664, 4.55, 16.876]]}, "run_times": ["melt and quench of 2 cells with the learned potential PET-MAD, 64 runs (154 atoms): 2,190 to 4,213 s each on 4 vCPUs (AMD EPYC, Intel Xeon).", "r²SCAN relaxation, 121 runs (154 atoms): 111 to 4,008 s each on 16 vCPUs (AMD EPYC, Intel Xeon).", "HSE06 single point, 4 runs (154 atoms): 328 to 388 s each on 16 vCPUs (AMD EPYC)."]}